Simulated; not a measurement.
{"step": "Ni(cyclo[CCHCHCHCH])* → Ni* + cyclo[CCHCHCHCH]*", "face": "NiAl(100)", "about": "Part of a network of reactions for the thermal atomic layer deposition of NiAl on itself. The slab was cut from the crystal at rev-vdW-DF2's lattice (a = 2.881 Å), and is 8.6 Å thick, with its lowest 57% of atoms held and Al outermost. In rev-vdW-DF2 its surface energy is 26% above that of the lowest face that was tried, (110), at chemical potentials midway between those of the film's equilibria with its two neighbouring solids. In rev-vdW-DF2's tests of this slab with Cl, CO and an adatom, a finer k-mesh than the energies' moved an energy of adsorption by up to 0.02 eV (1.4%), a wider cell (where the site was the same) by 0.007 eV (0.4%), and more held layers by 0.03 eV (1.9%), where the percentages are of those energies' mean size.", "method": "Plane-wave PAW DFT in our DFT code. rev-vdW-DF2 made the structures and vibrations, from starts that learned potentials proposed, and r²SCAN+rVV10, optB88-vdW and RPBE are single points on those structures. optB88-vdW is close kin to rev-vdW-DF2, so their agreement shows little, and RPBE has no dispersion, so it binds large fragments too weakly. A star marks what is adsorbed. Each fragment is alone in its cell on a clean face, where a film that grows is crowded and rough. Energies are electronic, with no zero-point energy unless they say so. The slab is Al48Ni36, with its lowest 48 atoms held, in a cell of 1.00 nm² by 25 Å, with a dipole correction. Its k-mesh is 2×2 shifted for structures and 3×3 shifted for energies, which are extrapolated from a Gaussian smearing of 0.2 eV. Each energy had a search for lower electronic states. rev-vdW-DF2's also tested for a magnet, and the other methods have spin only where it found one. Wavenumbers are with the slab held still, so by the reduced mass the stretch of a bond to one of its atoms is too low, by up to about half where that atom is much the lighter. Reactants and products are each at their lowest found, and apart, from runs that aren't among those timed here. Atoms count as bonded within 1.22 times the sum of their covalent radii plus 0.1 Å, and hollows of different stacking aren't told apart.", "search": "The learned potential PET-MAD began 32 scans, and refined the lowest, which it also tried at 24 other places. Another learned potential climbed from 32 copies of the lowest tops. DFT tried 3 of the lowest paths, and a lower one may exist. Moves between sites and conformers are taken to be faster than the step. One calculator jumped between all these structures, which is the likely cause of any warning on its trajectory's energy.", "known_errors": ["Against 15 barriers of small molecules on Ru, Rh, Ir and NiAl, derived from measurements (three are those of functionals that match molecular beams, one of them RPBE), the mean absolute error was 0.41 eV (46% of the mean size) in rev-vdW-DF2, 0.50 (55%) in r²SCAN+rVV10, 0.35 (39%) in optB88-vdW and 0.16 (18%) in RPBE. On average rev-vdW-DF2 put the 7 from the gas 0.56 eV (77%) too low, the 5 splittings on the surface 0.29 eV (31%) too low and the 3 recombinations 0.28 eV (22%) too high. In rev-vdW-DF2, 29 differences between them of over 0.2 eV (0.87 on average) were 58% off, and 86% had the right sign. So rev-vdW-DF2 missed our pass mark (0.2 eV and 25%, with differences under 50% off and 85% right in sign). RPBE met it. Trends between faces are barely tested. No measured case had a halogen, a precursor or a large ligand, or was on Mo or a silicide.", "In all 26 whole reactions that were checked against tabulated enthalpies (of metal halides, carbonyls and RuO₄), all four methods put the way from the gaseous precursor to the film too far uphill, by a mean 1.6 to 1.9 eV a molecule (47% to 57% of the mean size). Their spread doesn't show this error, and how it's shared among the steps is unknown.", "A random 162 steps were searched again on PET-MAD alone, about three times as hard and from another seed. In rev-vdW-DF2 its top was over 0.1 eV lower (about 14% of a typical barrier) in 24, and that much higher in 11. Only 10 of the lower ones were converged saddles that lead to the products, and those were at most 0.5 eV lower.", "As a test of the program alone, VASP made r²SCAN+rVV10 single points on the same structures for 1099 steps of smaller fragments without spin. Its barriers differed from our DFT code's by a mean 0.004 eV (0.6% of their mean size), and by at most 0.03."], "outcome": "The top is a saddle that was converged on DFT's forces, with a negative curvature along its mode. DFT relaxations from its two sides gave the structures before and after it. Those could stop at 0.05 eV/Å, so either may be a shelf and no true minimum.", "top_above_the_reactants_eV": {"rev-vdW-DF2": 0.47, "r²SCAN+rVV10": 0.61, "optB88-vdW": 0.41, "RPBE": 0.34, "range": "0.27 eV, 59% of their mean size (0.20 eV without RPBE)"}, "reaction_energy_eV": {"rev-vdW-DF2": 0.12, "r²SCAN+rVV10": 0.28, "optB88-vdW": 0.04, "RPBE": -0.04, "range": "0.32 eV, 267% of their mean size (0.24 eV without RPBE)", "signs": "differ, but only by RPBE's"}, "rates": {"about": "By transition-state theory, at kT/h over the highest in free energy of the top and the two sides, with no tunnelling, diffusion or count of equivalent paths. Where two fragments meet, a constant is per site, and is to be multiplied by both coverages. The adsorbate's atoms vibrate harmonically on a rigid slab, with imaginary modes and those under 50 cm⁻¹ raised to that, which understates the entropy of what is loosely bound.", "°C": [200, 300, 400], "forward": {"rev-vdW-DF2_zero_point_change_to_the_top_eV": 0.01, "rev-vdW-DF2_prefactor_over_the_top_at_300_°C_per_s": "2.0e+13", "log10_rate_constant_per_s": {"rev-vdW-DF2": [8.2, 9.1, 9.8], "r²SCAN+rVV10": [6.7, 7.9, 8.7], "optB88-vdW": [8.8, 9.6, 10.2], "RPBE": [9.5, 10.2, 10.7], "range": [2.8, 2.3, 2.0], "range_without_RPBE": [2.1, 1.7, 1.5]}}, "backward": {"rev-vdW-DF2_zero_point_change_to_the_top_eV": -0.01, "rev-vdW-DF2_prefactor_over_the_top_at_300_°C_per_s": "4.5e+12", "log10_rate_constant_per_s": {"rev-vdW-DF2": [9.0, 9.6, 10.1], "r²SCAN+rVV10": [9.3, 9.9, 10.3], "optB88-vdW": [8.8, 9.5, 10.0], "RPBE": [8.7, 9.4, 9.9], "range": [0.6, 0.5, 0.4], "range_without_RPBE": [0.5, 0.4, 0.3]}}}, "in_rev-vdW-DF2": {"apart": {"Ni(cyclo[CCHCHCHCH])*": "Ni to 4 Al and 1 Ni; C to 2 Al; C to 1 Al (×3)", "Ni*": "Ni to 4 Al", "cyclo[CCHCHCHCH]*": "C to 1 Al (×3)"}, "along_the_path": {"before": {"eV_against_the_top_on_the_structures_mesh": -0.22, "parting_Ni1–C2_Å": 2.04, "bonded": "Ni to 4 Al; C to 1 Al (×3)"}, "top": {"eV_against_the_top_on_the_structures_mesh": 0.0, "parting_Ni1–C2_Å": 2.77, "bonded": "Ni to 4 Al; C to 1 Al (×3)"}, "after": {"eV_against_the_top_on_the_structures_mesh": -0.03, "parting_Ni1–C2_Å": 3.23, "bonded": "Ni to 4 Al; C to 1 Al (×3)"}}, "at_the_top": {"bonds_to_the_slab_Å": {"Ni1–Al(s)": [2.33, 2.37, 2.4, 2.4], "C2–Al(s)": [2.04], "C3–Al(s)": [2.27], "C9–Al(s)": [2.26]}, "own_bonds_Å": {"C2–C3": 1.44, "C3–C5": 1.45, "C5–C7": 1.39, "C2–C9": 1.44, "C7–C9": 1.45}, "bader_charge_e": -2.9, "bader_charges_e": {"Ni1": -1.48, "C2": -0.58, "C3": -0.39, "C5": -0.12, "C7": -0.12, "C9": -0.4}, "work_function_eV": {"clean": 4.22, "with_it": 4.03}, "largest_move_of_a_slab_atom_Å": 0.16, "wavenumbers_cm-1": "25 86 134 149 167 173 180 228 314 556 613 626 688 763 817 826 868 965 974 1038 1082 1115 1256 1286 1340 1415 3023 3028 3102 3118", "structure_Å": "Ni1 0.00 0.00 1.31; C2 2.68 0.55 1.76; C3 3.71 -0.41 2.06; H4 3.50 -1.47 2.26; C5 4.89 0.28 2.52; H6 5.81 -0.18 2.88; C7 4.62 1.65 2.51; H8 5.29 2.44 2.87; C9 3.26 1.84 2.05; H10 2.66 2.73 2.26; Al(s) 0.31 -2.02 0.05; Al(s) -0.52 1.99 0.07; Al(s) 1.83 0.37 -0.09; Al(s) -2.01 -0.42 0.11; Al(s) 4.26 -1.14 -0.02; Al(s) 3.45 2.70 -0.03"}}, "doubts": ["Some of these results are doubtful; see the notes after them."], "notes_on_the_results": {"doubts": ["On a rigid slab the saddle has no imaginary mode, so its lowest one is left out of the rates."]}, "run_times": ["a search for a fragment's poses with the learned potential PET-MAD (94 atoms): 1,313 s on 16 vCPUs (Intel Xeon).", "a search for a step's saddles with the learned potential PET-MAD (94 atoms): 2,259 s on 16 vCPUs (Intel Xeon).", "rev-vdW-DF2 search for a saddle and its ends in our DFT code, with the learned potential PET-MAD choosing the steps, 2 runs (94 atoms): 261 to 948 s each on 16 vCPUs (AMD EPYC, Intel Xeon).", "rev-vdW-DF2 relaxation of a slab in our DFT code (84 atoms): 53 s on 16 vCPUs (Intel Xeon).", "rev-vdW-DF2 single point on a slab in our DFT code, with a search for lower electronic states, 3 runs (84 to 94 atoms): 25 to 516 s each on 16 vCPUs (AMD EPYC, Intel Xeon).", "r²SCAN+rVV10 single point on a slab in our DFT code, with a search for lower electronic states, 2 runs (84 to 94 atoms): 214 to 218 s each on 16 vCPUs (Intel Xeon).", "optB88-vdW single point on a slab in our DFT code, with a search for lower electronic states, 2 runs (84 to 94 atoms): 37 to 46 s each on 16 vCPUs (AMD EPYC).", "RPBE single point on a slab in our DFT code, with a search for lower electronic states, 2 runs (84 to 94 atoms): 33 to 58 s each on 16 vCPUs (AMD EPYC, Intel Xeon).", "searches for saddles and their ends with a learned potential, and not DFT (94 atoms): 13 s on one shared H100.", "rev-vdW-DF2 force constants of an adsorbate by finite differences in our DFT code, 2 runs (94 atoms): 562 to 730 s each on 16 vCPUs (AMD EPYC, Intel Xeon)."]}